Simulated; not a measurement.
{"formula": "ScSeCl", "space_group": "P4_2/mmc", "property": "spin–orbit splittings at the band edges", "method": {"name": "r²SCAN with spin–orbit coupling", "program": "dft", "known_error": "In our tests on 11 semiconductors with no atom heavier than tellurium, r²SCAN's split-off energies were typically 5% under the measured ones (in Carrier and Wei, arXiv:cond-mat/0403409), while its gaps are usually too narrow, and its spin splittings have had only one test against measurement (Sakano et al., arXiv:1205.3005)."}, "notes": ["The bands, and so the gap, were made self-consistent with spin–orbit coupling, with no atom moved.", "The crystal has an inversion, which with time reversal keeps every level twofold, so no band's spins are split.", "The remaining notes are on the crystal's structure and ground state.", "The gap in r²SCAN+rVV10 is typically 20 to 30% too narrow, by our tests."], "structure": {"cell": {"a": 7.522, "c": 5.365}, "sites": [["Sc", "4j", 0.2587, 0, 0], ["Se", "4l", 0.2481, 0, 0.5], ["Cl", "4k", 0.2286, 0.5, 0.5]], "relaxed_in": "r²SCAN+rVV10", "starting_structure": "a calculated one from the Alexandria database"}, "values": {"r²SCAN_gap_without_the_coupling_eV": 1.47, "r²SCAN_gap_with_the_coupling_eV": 1.42, "valence_top_at": "Γ", "conduction_bottom_at": "Γ", "valence_spin_splitting_meV": 0, "valence_spin_splitting_coefficient_α_eV_Å": 0, "conduction_spin_splitting_meV": 0, "conduction_spin_splitting_coefficient_α_eV_Å": 0}, "ground_state": {"method": "r²SCAN+rVV10", "program": "dft", "energy_above_hull_meV_per_atom": 19, "magnetic_order": "none"}, "notes_on_the_results": {"notes": ["Without the coupling, neither edge is a threefold level that lies clear of the other bands, so no split-off energy is given.", "The remaining notes are on the crystal's structure and ground state.", "Another structure of this formula, one from Alexandria in space group Pmmn, lies 6 meV per atom below the crystal."]}, "run_times": {"this_property": ["r²SCAN single point, 2 runs (12 atoms): 6 s (45 k-points) and 15 s (175 k-points) on 4 vCPUs (Intel Xeon).", "r²SCAN single point with band energies, 2 runs (12 atoms, 45 k-points): 9 s (bands at 7 k-points) and 18 s (bands at 39 k-points) on 4 vCPUs (Intel Xeon).", "r²SCAN+SOC single point with band energies (12 atoms, 45 k-points, with a search for the band edges over many further k-points): 8 s on 16 vCPUs (Intel Xeon).", "Together these used 5.3 vCPU-minutes."]}}